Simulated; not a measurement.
{"material": "amorphous Sn₄₃Ga₃₄Zn₂₃ oxide", "family": "amorphous oxide semiconductors", "design": {"base": "Sn", "second": "Zn", "second_percent": 23, "third": "Ga", "third_percent": 34, "fourth": null, "fourth_percent": 0}, "nominal_atomic_percent": {"Ga": 13.08, "O": 61.54, "Sn": 16.54, "Zn": 8.85}, "method": "One cell of this glass, which learned potentials quenched from the melt and DFT then relaxed. One cell's values scatter about the glass's. Springs kept the hot anions from pairing. So fast a quench leaves more disorder than a real glass has, and the composition may really crystallise or unmix. VASP then calculated the cells in r²SCAN+rVV10 at one k-point, without spin. A cell counts as relaxed if no force is over 0.15 eV/Å. A learned potential proposes how the ions follow a strain or a field, and directions in which it slides are pinned. That can leave one cell's modulus a fifth too high. The moduli are Voigt's averages, an upper bound. Neighbours are counted within 1.32 times the cation's usual distance to its three nearest anions, and their means are over the cations. The mean bond length averages each kind of bond's median. The formation energy is from the elements' crystals and molecules, whose runs had their own cutoff and k-meshes, with no correction. The electrons' responses are plain r²SCAN's. ε∞ is from our DFT code, by perturbation theory on a 3×3×3 mesh, with the cells as VASP had relaxed them. The ions' part of κ is VASP's, with Born charges from a finite field at one k-point. The spectrum is VASP's, of independent electrons on a 3×3×3 mesh, with the empty bands raised by HSE06's shift. Tauc's line is fitted where α is 30,000 to 200,000 per cm, and no gap is given where it ends well below the cells' lowest transitions. The index is at 633 nm, from our DFT code's ε∞, with that spectrum's dispersion.", "check_against_measurements": {"summary": "Against measurements on dense films and bulk glasses of oxides and oxynitrides, this method's mean error, and its root-mean-square error in a change, were: density 1% low and 5% (45 cases); Young's modulus 18% low and 21% (29 cases); index 1% high and 3% (34 cases); dielectric constant κ 3% low and 37% (76 cases); Tauc gap 13% low and 23% (31 cases, and 1 with no value). Over amorphous materials of all sorts, they were 1% high and 2% for 50 bond lengths, and 1% high and 13% for 53 coordination numbers. No formation energy or thermal conductivity was compared. Those cases had ε∞ from VASP's finite field at one k-point, so the index and κ with our DFT code's ε∞ haven't been compared with measurements.", "properties": {"density": {"bar": "met", "least_change_taken_as_resolved": "12%"}, "Young's modulus": {"bar": "missed, with an error in a change of 21% (23% among films), against a bar of 11% and 64% for predicting no change", "least_change_taken_as_resolved": "26%"}, "refractive index": {"bar": "missed, with an error in a change of 4.1% among films, against a bar of 3.5% and 19% for predicting no change", "least_change_taken_as_resolved": "7%"}, "dielectric constant κ": {"bar": "missed, with an error in a change of 37% (45% among films), against a bar of 15% and 90% for predicting no change", "least_change_taken_as_resolved": "57%"}, "mean bond length": {"bar": "missed, with an error in a change of 2.7% among films, against a bar of 2% and 22% for predicting no change", "least_change_taken_as_resolved": "4%"}, "mean coordination number": {"bar": "missed, with an error in a change of 13% (15% among films), against a bar of 10% and 69% for predicting no change", "least_change_taken_as_resolved": "17%"}}}, "atoms_in_the_cell": {"Ga": 14, "O": 64, "Sn": 17, "Zn": 9}, "density_g_per_cm3": 5.924, "youngs_modulus_gpa": 108.449, "mean_coordination": 5.1, "mean_bond_length_angstrom": 1.994, "formation_energy_ev_per_atom": -1.807, "static_dielectric_constant": 12.448, "refractive_index": 2.033, "bulk_modulus_gpa": 96.753, "shear_modulus_gpa": 41.293, "electronic_dielectric_constant": 3.965, "hse06_gap_between_levels_at_gamma_ev": 2.589, "failures": [], "structure_from_the_learned_potential": {"cubic_cell_side_angstrom": 10.912, "positions_angstrom": {"Ga": [[6.931, 10.159, 9.558], [7.776, 1.223, 0.9], [0.612, 3.429, 7.249], [10.691, 5.747, 9.202], [0.628, 7.99, 0.319], [1.595, 8.114, 3.12], [4.83, 1.412, 0.199], [9.652, 9.63, 1.83], [6.451, 5.44, 2.563], [10.631, 8.5, 5.184], [2.208, 10.667, 5.265], [8.793, 6.849, 7.196], [0.239, 1.302, 3.167], [5.662, 2.328, 3.589]], "O": [[6.364, 0.997, 4.714], [3.299, 7.336, 3.239], [0.782, 4.381, 5.718], [8.647, 10.745, 9.362], [8.497, 7.891, 8.675], [9.186, 5.516, 3.944], [1.11, 9.437, 4.332], [1.158, 1.715, 10.152], [8.916, 7.896, 5.663], [6.626, 8.65, 10.56], [8.713, 2.983, 5.493], [6.521, 3.982, 3.893], [3.956, 2.724, 4.335], [0.68, 4.175, 8.977], [4.814, 8.05, 5.82], [7.418, 5.797, 6.605], [6.181, 6.591, 4.097], [6.866, 9.116, 3.834], [8.369, 10.798, 6.382], [4.194, 2.553, 9.875], [2.369, 2.904, 7.551], [8.701, 4.049, 8.706], [10.647, 0.234, 1.581], [4.864, 5.125, 1.731], [2.115, 7.365, 7.497], [1.136, 6.849, 9.893], [3.463, 0.068, 0.378], [2.731, 10.16, 6.935], [7.374, 1.977, 7.839], [7.492, 1.919, 2.596], [5.646, 4.109, 6.834], [10.43, 1.96, 7.524], [0.736, 9.679, 9.943], [10.387, 6.081, 7.454], [0.999, 6.762, 1.867], [1.913, 1.285, 2.315], [8.955, 2.285, 10.889], [6.707, 5.628, 10.317], [3.563, 5.224, 5.972], [9.714, 8.345, 0.5], [3.628, 4.888, 9.188], [8.017, 10.426, 1.709], [3.633, 6.982, 0.232], [4.681, 1.832, 2.038], [4.583, 1.422, 6.865], [6.343, 0.453, 10.854], [9.555, 0.621, 3.956], [7.97, 4.571, 1.77], [6.048, 10.086, 7.943], [10.466, 3.169, 3.182], [9.736, 8.566, 3.348], [4.982, 7.033, 8.145], [2.846, 4.087, 0.646], [7.414, 7.174, 1.839], [2.076, 4.643, 3.17], [3.32, 8.894, 9.265], [10.822, 9.374, 6.919], [3.708, 10.283, 4.241], [0.762, 6.928, 4.632], [1.696, 9.168, 1.413], [0.924, 1.154, 5.057], [6.36, 3.092, 0.084], [4.783, 9.32, 2.029], [9.435, 5.75, 10.582]], "Sn": [[8.106, 4.119, 10.679], [3.218, 6.836, 9.139], [8.051, 7.259, 10.62], [8.098, 7.436, 3.838], [7.615, 3.798, 7.071], [3.907, 3.178, 6.28], [8.463, 3.515, 3.454], [4.851, 8.55, 3.919], [0.257, 5.042, 3.885], [2.326, 3.216, 9.666], [9.813, 1.17, 5.829], [5.339, 6.143, 6.37], [6.393, 0.693, 6.686], [1.526, 9.21, 8.168], [1.414, 0.2, 0.437], [2.895, 5.866, 1.77], [4.956, 4.453, 10.681]], "Zn": [[9.134, 9.645, 7.886], [4.477, 9.016, 7.535], [1.809, 6.075, 6.139], [6.602, 9.093, 1.56], [9.094, 1.708, 9.001], [3.7, 0.154, 2.496], [7.698, 0.021, 3.718], [3.718, 8.971, 0.376], [2.921, 2.952, 2.607]]}}, "structure_relaxed_by_dft": {"cubic_cell_side_angstrom": 10.89, "positions_angstrom": {"Ga": [[6.915, 10.116, 9.541], [7.754, 1.233, 0.884], [0.6, 3.414, 7.226], [10.666, 5.735, 9.18], [0.611, 7.959, 0.32], [1.588, 8.103, 3.12], [4.804, 1.396, 0.185], [9.635, 9.621, 1.827], [6.432, 5.429, 2.558], [10.604, 8.507, 5.169], [2.219, 10.675, 5.255], [8.775, 6.823, 7.179], [0.241, 1.315, 3.157], [5.656, 2.327, 3.58]], "O": [[6.354, 0.993, 4.711], [3.296, 7.316, 3.223], [0.76, 4.37, 5.692], [8.643, 10.693, 9.374], [8.483, 7.854, 8.674], [9.163, 5.514, 3.937], [1.111, 9.451, 4.32], [1.166, 1.692, 10.118], [8.887, 7.897, 5.662], [6.586, 8.61, 10.544], [8.704, 2.962, 5.478], [6.516, 3.984, 3.907], [3.945, 2.72, 4.327], [0.658, 4.149, 8.965], [4.791, 8.043, 5.814], [7.404, 5.783, 6.553], [6.148, 6.578, 4.106], [6.849, 9.096, 3.838], [8.349, 10.767, 6.379], [4.188, 2.557, 9.842], [2.361, 2.889, 7.538], [8.68, 4.113, 8.663], [10.614, 0.254, 1.564], [4.848, 5.091, 1.72], [2.112, 7.373, 7.481], [1.151, 6.819, 9.876], [3.451, 0.057, 0.368], [2.729, 10.175, 6.937], [7.371, 1.979, 7.841], [7.476, 1.922, 2.591], [5.627, 4.095, 6.85], [10.406, 1.936, 7.52], [0.725, 9.656, 9.922], [10.405, 6.106, 7.424], [0.983, 6.727, 1.868], [1.919, 1.275, 2.31], [8.964, 2.285, 10.859], [6.692, 5.615, 10.297], [3.545, 5.22, 5.96], [9.675, 8.323, 0.501], [3.613, 4.879, 9.164], [7.994, 10.411, 1.707], [3.632, 6.958, 0.232], [4.676, 1.834, 2.024], [4.571, 1.412, 6.857], [6.324, 0.441, 10.822], [9.54, 0.609, 3.947], [7.959, 4.556, 1.758], [6.043, 10.053, 7.919], [10.45, 3.177, 3.156], [9.715, 8.548, 3.342], [4.987, 7.006, 8.127], [2.803, 4.069, 0.643], [7.387, 7.147, 1.849], [2.082, 4.633, 3.172], [3.319, 8.885, 9.254], [10.804, 9.392, 6.897], [3.721, 10.267, 4.244], [0.756, 6.93, 4.622], [1.675, 9.142, 1.414], [0.926, 1.18, 5.056], [6.369, 3.074, 0.07], [4.774, 9.298, 2.025], [9.431, 5.735, 10.585]], "Sn": [[8.107, 4.11, 10.644], [3.22, 6.83, 9.115], [8.025, 7.231, 10.615], [8.08, 7.417, 3.844], [7.601, 3.789, 7.038], [3.894, 3.172, 6.27], [8.452, 3.512, 3.444], [4.838, 8.525, 3.912], [0.26, 5.05, 3.858], [2.312, 3.212, 9.647], [9.801, 1.145, 5.822], [5.324, 6.132, 6.342], [6.385, 0.695, 6.683], [1.525, 9.211, 8.153], [1.41, 0.191, 0.44], [2.884, 5.845, 1.761], [4.955, 4.438, 10.646]], "Zn": [[9.115, 9.608, 7.877], [4.459, 9.018, 7.512], [1.779, 6.067, 6.143], [6.592, 9.08, 1.562], [9.107, 1.67, 8.995], [3.705, 0.152, 2.495], [7.682, 0.016, 3.711], [3.742, 8.943, 0.369], [2.92, 2.948, 2.592]]}}, "run_times": ["r²SCAN response to a field in our DFT code, 4 runs (96 to 104 atoms): 26 to 31 s each on one H100."]}